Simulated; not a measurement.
{"formula": "MgCrSF5", "space_group": "P-1", "property": "orbital make-up of the electronic states", "method": {"name": "r²SCAN+U (U = 1 eV on Cr), with Löwdin's projections of the states", "program": "our DFT code", "known_error": "In our tests on eleven compounds of Cr to Ni, VASP's U, which acts on other orbitals than our DFT code's, gave the d states 1 to 9 points more of the valence edge, in one made the lowest empty state another band's, and moved the d states' centre up by up to 0.4 eV and the anion's p down by up to 0.6 in the five where those were compared, while another choice of orbitals often changes a share by 10 to 60% of itself."}, "notes": ["Our DFT code projects the states on free atoms' orbitals, made orthogonal by Löwdin's method, and our own script averages over energy, so counts and shares are approximate.", "A shell's centre is the mean energy of the middle 80% of its filled states, over all its element's atoms, and its marks are the means around their 10% and 90% points. Its count includes its share of the bonds, so a formally empty shell has one too.", "What a shell has below the lowest energy that is counted, as in the 2s bands of N, O and F, is left out, so its count can be short.", "Energies are from the valence-band top, and states are counted down to −12 eV. A shell may have gaps between its marks, so its centre is a mean and needn't be a level. Weight in a distant band can pull a mark far out, and the centre too.", "The U lowers the filled states of the shell that it acts on and raises the empty ones, so these figures depend on its size.", "The shares of the highest filled and the lowest empty state are means over any states that are degenerate with them. Those within 0.3 eV can differ, since a flatter band nearby can outweigh that state.", "The rest of the states lies in shells that aren't named, such as most elements' outer s, or in no orbital, as between the atoms. Most metals' empty p shells aren't projected on, so their neighbours' counts and shares take in part of that weight.", "The remaining notes are on the crystal's structure and ground state.", "In our tests on five chlorides and bromides, the gap in r²SCAN with a U was up to 1.5 eV too narrow. We have tested no fluoride, whose gap may be several eV too narrow.", "r²SCAN+U can choose the wrong magnetic order, or give one to a crystal that really has none."], "values": {"filled_shells": {"Cr 3d": {"electrons_per_atom": 4.0, "centre_eV": -2.68, "lower_mark_eV": -5.9, "upper_mark_eV": -0.9}, "S 3p": {"electrons_per_atom": 3.7, "centre_eV": -3.47, "lower_mark_eV": -6.2, "upper_mark_eV": -0.5}, "F 2p": {"electrons_per_atom": 5.7, "centre_eV": -4.22, "lower_mark_eV": -5.9, "upper_mark_eV": -2.6}}, "shares_within_0.3_eV_of_the_valence_band_top_percent": {"S 3p": 90, "F 2p": 4, "Cr 3d": 3, "the rest": 3}, "shares_within_0.3_eV_of_the_conduction_band_bottom_percent": {"S 3p": 81, "F 2p": 12, "Cr 3d": 4, "the rest": 3}, "shares_of_the_highest_filled_state_percent": {"S 3p": 92, "F 2p": 5, "the rest": 2}, "shares_of_the_lowest_empty_state_percent": {"S 3p": 82, "F 2p": 9, "Cr 3d": 5, "the rest": 4}}, "structure": {"cell": {"a": 5.456, "b": 6.394, "c": 7.351, "alpha": 109.01, "beta": 92.08, "gamma": 114}, "sites": [["Mg", "2i", 0.2886, 0.5563, 0.4111], ["Cr", "1a", 0, 0, 0], ["Cr", "1b", 0, 0, 0.5], ["S", "2i", 0.4837, 0.1446, 0.0101], ["F", "2i", 0.0249, 0.7036, 0.4921], ["F", "2i", 0.0457, 0.9306, 0.2322], ["F", "2i", 0.0734, 0.3323, 0.1485], ["F", "2i", 0.3855, 0.1638, 0.6035], ["F", "2i", 0.4907, 0.632, 0.6653]], "relaxed_in": "r²SCAN+U (U = 1 eV on Cr)", "starting_structure": "a calculated one from the Alexandria database"}, "ground_state": {"method": "r²SCAN+U", "program": "our DFT code", "energy_above_hull_meV_per_atom": 186, "magnetic_order": "antiferromagnetic"}, "notes_on_the_results": {"notes": ["The remaining notes are on the crystal's structure and ground state.", "The crystal's relaxation began in space group P1 with 16 atoms in the primitive cell, and ended within 0.03 Å of the higher symmetry of space group P-1."]}, "run_times": {"this_property": ["Our DFT code, r²SCAN+U single point with density of states (32 atoms, 60 k-points, 480-point k-mesh for the density of states, spin-polarised): 8.9 min on 16 vCPUs (AMD EPYC)."]}}